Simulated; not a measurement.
{"material": "amorphous Ge₀.₉La₀.₁O₁.₄₂N₀.₃₅ on Si₃Ge", "family": "amorphous insulators on silicon, germanium and other cubic channels", "design": {"channel": "Si3Ge", "host": "Ge", "guest": "La", "share": 0.1, "nitrogen": 0.2}, "what": "one periodic stack of amorphous Ge₀.₉La₀.₁O₁.₄₂N₀.₃₅ and Si₃Ge(001), with two interfaces", "formula": "La5Ge66N19O79Si64", "method": "A stack is periodic, with two abrupt interfaces on Si₃Ge(001), and has no native oxide, interlayer, hydrogen or fixed charge. The insulator has just enough extra anions to take the electrons of the faces' cut bonds. The channel is an unstrained, ordered cell of eight atoms, and not a random alloy. The insulator was melted and quenched between the faces by the learned potential PET-MAD, with every mass set to 25 u, under restraints that keep the channel whole, its back bonds free of anions, the anions apart and the film unpolarised. Then r²SCAN relaxed it for up to about eight steps at one k-point, with the channel's inner planes held, and lined up the two sides by the potentials at their atoms. The insulator's edges are medians over 6 cells of the glass alone, which PET-MAD quenched and r²SCAN relaxed. They are from PBE0 with 1/ε∞ of exact exchange, in one snapshot of PET-MAD's zero-point and 300 K vibrations. The channel's edges are HSE06's at r²SCAN's lattice, with the valence edge raised as spin–orbit coupling raises r²SCAN's. The code is our DFT code, but for the channel's lattice and spin–orbit shift and the glass's ε∞, which are VASP's.", "check_against_measurements": {"summary": "This method failed its check, against internal photoemission from one group on 12 channels and photoemission from seven groups on silicon. Between channels, a change in the insulator's conduction edge over the channel's valence edge was 0.68 eV off (root mean square), where 0.5 was allowed and predicting no change gives 0.70. A change of insulator was 0.69 eV off for electrons, against 0.64, and 0.87 for holes, against 0.92. Without silica, both were about twice as far off as predicting no change. Against internal photoemission, the conduction edges of insulators other than silica lay 0.5 eV too low on silicon, on average, and 0.5 eV too high on germanium. Barriers for holes were 0.7 eV too high on average, and Al₂O₃'s and HfO₂'s on silicon 0.9 to 2.3 eV too high. Nine of the alloy channels weren't compared, SiGe among them. The channel's gap, which the barrier for electrons subtracts, is unchecked, as are the density, the permittivity and the bonds.", "properties": {}}, "caveats": ["The potential feels no long-range field, and it sets where the ions near the interface end up, and so the interface's dipole. Melting eight pairs again in r²SCAN moved their mean barriers by up to 0.7 eV, and the standard errors leave that out.", "A stack has a gap if r²SCAN gives it over 0.3 eV at its one k-point. The others are averaged in, and the mean is unsound if they are the majority.", "By our own rule, a cell is partly crystallised if its cations' strongest Bragg peak is over half a perfect crystal's. Glassy ones have 0.15 to 0.4 of it, and some lie between.", "The hybrid's gaps of these glasses can miss those of real films by about 2 eV either way. Silica's is 9.9 eV against a measured 8.9 (Afanas'ev and Stesmans, 2000)."], "this_stack": {"electron_barrier_ev": null, "hole_barrier_ev": null, "r2scan_gap_at_one_k_point_ev": 0.131}, "mean_of_all_stacks": {"electron_barrier_ev": null, "hole_barrier_ev": null, "percent_with_a_gap": 10.0}, "partly_crystallised": false, "strongest_bragg_peak_of_the_cations": 0.258, "mean_atom_of_the_channel_faces": {"bonds_to_insulator_anions": 2.188, "bonds_to_insulator_cations": 0.125, "bonds_along_the_face": 0.0, "share_with_under_four_bonds": 0.0}, "largest_force_left_ev_angstrom": 0.565, "quench_ps": 14.7, "structure_from_learned_potential": {"lattice_angstrom": [[10.99, 0.0, 0.0], [0.0, 10.99, 0.0], [0.0, 0.0, 32.769]], "sites_fractional": [["Si", 0.9938, 0.9504, 0.4222], ["Si", 0.266, 0.2727, 0.4236], ["Si", 0.0181, 0.5318, 0.4206], ["Si", 0.2477, 0.716, 0.4262], ["Si", 0.5029, 0.0276, 0.4187], ["Si", 0.7439, 0.1968, 0.414], ["Si", 0.4627, 0.4881, 0.4308], ["Si", 0.7724, 0.769, 0.4298], ["Ge", 0.1176, 0.3729, 0.3814], ["Si", 0.3706, 0.1386, 0.3768], ["Ge", 0.1457, 0.8616, 0.381], ["Si", 0.3759, 0.6123, 0.379], ["Ge", 0.6489, 0.3545, 0.3753], ["Si", 0.8909, 0.0971, 0.3779], ["Ge", 0.6114, 0.8634, 0.3805], ["Si", 0.874, 0.6341, 0.378], ["Si", 0.9979, 0.2444, 0.3377], ["Ge", 0.2523, 0.0021, 0.3366], ["Si", 0.0041, 0.7519, 0.3363], ["Ge", 0.2458, 0.4954, 0.3361], ["Si", 0.4984, 0.2511, 0.3344], ["Ge", 0.7449, 0.9894, 0.3362], ["Si", 0.4932, 0.7414, 0.3362], ["Ge", 0.7568, 0.5044, 0.3353], ["Si", 0.1236, 0.1264, 0.2935], ["Si", 0.3764, 0.3736, 0.2935], ["Si", 0.1236, 0.6264, 0.2935], ["Si", 0.3764, 0.8736, 0.2935], ["Si", 0.6236, 0.1264, 0.2935], ["Si", 0.8764, 0.3736, 0.2935], ["Si", 0.6236, 0.6264, 0.2935], ["Si", 0.8764, 0.8736, 0.2935], ["Si", 0.9986, 0.0014, 0.2525], ["Si", 0.2514, 0.2486, 0.2525], ["Si", 0.9986, 0.5014, 0.2525], ["Si", 0.2514, 0.7486, 0.2525], ["Si", 0.4986, 0.0014, 0.2525], ["Si", 0.7514, 0.2486, 0.2525], ["Si", 0.4986, 0.5014, 0.2525], ["Si", 0.7514, 0.7486, 0.2525], ["Ge", 0.1236, 0.3736, 0.2105], ["Si", 0.3764, 0.1264, 0.2105], ["Ge", 0.1236, 0.8736, 0.2105], ["Si", 0.3764, 0.6264, 0.2105], ["Ge", 0.6236, 0.3736, 0.2105], ["Si", 0.8764, 0.1264, 0.2105], ["Ge", 0.6236, 0.8736, 0.2105], ["Si", 0.8764, 0.6264, 0.2105], ["Si", 0.9986, 0.2486, 0.1677], ["Ge", 0.2514, 0.0014, 0.1677], ["Si", 0.9986, 0.7486, 0.1677], ["Ge", 0.2514, 0.5014, 0.1677], ["Si", 0.4986, 0.2486, 0.1677], ["Ge", 0.7514, 0.0014, 0.1677], ["Si", 0.4986, 0.7486, 0.1677], ["Ge", 0.7514, 0.5014, 0.1677], ["Si", 0.1236, 0.1264, 0.1258], ["Si", 0.3764, 0.3736, 0.1258], ["Si", 0.1236, 0.6264, 0.1258], ["Si", 0.3764, 0.8736, 0.1258], ["Si", 0.6236, 0.1264, 0.1258], ["Si", 0.8764, 0.3736, 0.1258], ["Si", 0.6236, 0.6264, 0.1258], ["Si", 0.8764, 0.8736, 0.1258], ["Si", 0.9995, 0.0011, 0.0867], ["Si", 0.2482, 0.2524, 0.0827], ["Si", 0.9952, 0.504, 0.0827], ["Si", 0.2519, 0.7486, 0.0867], ["Si", 0.4983, 0.9993, 0.0806], ["Si", 0.7536, 0.2473, 0.0844], ["Si", 0.5114, 0.491, 0.087], ["Si", 0.7413, 0.7549, 0.0806], ["Ge", 0.1232, 0.3831, 0.0389], ["Si", 0.3709, 0.1236, 0.0412], ["Ge", 0.1196, 0.8693, 0.0475], ["Si", 0.3988, 0.6352, 0.0533], ["Ge", 0.6267, 0.3642, 0.0407], ["Si", 0.8912, 0.1347, 0.0445], ["Ge", 0.6171, 0.8853, 0.0273], ["Si", 0.872, 0.6329, 0.041], ["Si", 0.0304, 0.2247, 0.9978], ["Ge", 0.2219, 0.0068, 0.0012], ["Si", 0.9926, 0.7659, 0.0005], ["Ge", 0.291, 0.5054, 0.0056], ["Si", 0.4696, 0.2706, 0.0004], ["Ge", 0.7948, 0.9944, 0.9993], ["Si", 0.4738, 0.6846, 0.9891], ["Ge", 0.728, 0.5218, 0.9973], ["O", 0.0488, 0.5031, 0.611], ["O", 0.8094, 0.5152, 0.9501], ["N", 0.9325, 0.9213, 0.8785], ["Ge", 0.7161, 0.1952, 0.8451], ["Ge", 0.5118, 0.4963, 0.6377], ["O", 0.3839, 0.5897, 0.6307], ["O", 0.9865, 0.3277, 0.5474], ["O", 0.7933, 0.2495, 0.4584], ["O", 0.4967, 0.7953, 0.5957], ["Ge", 0.3284, 0.284, 0.7308], ["O", 0.9806, 0.8165, 0.6143], ["O", 0.2275, 0.7452, 0.6059], ["O", 0.817, 0.3974, 0.6061], ["N", 0.3331, 0.6409, 0.9681], ["O", 0.7379, 0.0652, 0.8155], ["O", 0.5676, 0.7637, 0.5168], ["O", 0.3775, 0.1448, 0.636], ["Ge", 0.6759, 0.2066, 0.7174], ["Ge", 0.0742, 0.7862, 0.7649], ["O", 0.2097, 0.7208, 0.7466], ["Ge", 0.5002, 0.7976, 0.8312], ["Ge", 0.8562, 0.3319, 0.7718], ["O", 0.1036, 0.877, 0.5402], ["O", 0.5426, 0.646, 0.8269], ["O", 0.9904, 0.0796, 0.5407], ["O", 0.637, 0.9909, 0.6217], ["Ge", 0.4309, 0.6948, 0.4961], ["O", 0.9306, 0.6659, 0.888], ["La", 0.5789, 0.1645, 0.591], ["Ge", 0.2179, 0.7192, 0.8447], ["Ge", 0.2438, 0.6022, 0.7098], ["Ge", 0.9334, 0.7749, 0.849], ["O", 0.6843, 0.6707, 0.739], ["La", 0.3215, 0.9792, 0.7717], ["N", 0.1169, 0.1138, 0.9826], ["Ge", 0.2276, 0.7525, 0.9483], ["Ge", 0.6832, 0.8699, 0.5077], ["O", 0.2472, 0.566, 0.8376], ["O", 0.7479, 0.3246, 0.8131], ["O", 0.2089, 0.2132, 0.4637], ["O", 0.5517, 0.2456, 0.5054], ["O", 0.6614, 0.7893, 0.6652], ["O", 0.363, 0.3791, 0.4367], ["Ge", 0.8452, 0.2825, 0.643], ["La", 0.2197, 0.1179, 0.5235], ["Ge", 0.5056, 0.0841, 0.503], ["O", 0.0187, 0.9851, 0.4707], ["Ge", 0.1196, 0.8536, 0.5936], ["O", 0.0831, 0.7035, 0.9671], ["O", 0.2605, 0.9054, 0.9594], ["O", 0.9643, 0.33, 0.6738], ["O", 0.5526, 0.4316, 0.9151], ["Ge", 0.0852, 0.0729, 0.7181], ["O", 0.4694, 0.436, 0.8404], ["O", 0.2383, 0.019, 0.6985], ["Ge", 0.9399, 0.4533, 0.5762], ["Ge", 0.1169, 0.2389, 0.7978], ["O", 0.9461, 0.2866, 0.9607], ["O", 0.7715, 0.6688, 0.469], ["O", 0.8047, 0.7541, 0.8171], ["Ge", 0.3215, 0.2932, 0.6167], ["O", 0.8295, 0.4738, 0.7476], ["O", 0.0257, 0.1092, 0.813], ["O", 0.8938, 0.5782, 0.5456], ["O", 0.3472, 0.4201, 0.7689], ["O", 0.6036, 0.0687, 0.7276], ["N", 0.5742, 0.1864, 0.8737], ["O", 0.4136, 0.9051, 0.6657], ["N", 0.9012, 0.872, 0.9779], ["Ge", 0.6405, 0.9984, 0.7765], ["Ge", 0.9292, 0.575, 0.7173], ["O", 0.5083, 0.676, 0.9042], ["O", 0.7681, 0.9209, 0.7532], ["O", 0.2215, 0.3502, 0.6565], ["O", 0.7566, 0.2191, 0.5438], ["O", 0.8242, 0.2097, 0.7392], ["Ge", 0.6732, 0.6345, 0.6817], ["O", 0.419, 0.0921, 0.5487], ["O", 0.6451, 0.5814, 0.626], ["O", 0.7031, 0.8819, 0.4554], ["Ge", 0.8437, 0.9029, 0.9262], ["N", 0.0753, 0.763, 0.8203], ["O", 0.9533, 0.4851, 0.4641], ["N", 0.2112, 0.3111, 0.8366], ["N", 0.5322, 0.9056, 0.8728], ["O", 0.9081, 0.8301, 0.4274], ["O", 0.1054, 0.9418, 0.7581], ["O", 0.3715, 0.6346, 0.5429], ["Ge", 0.7915, 0.7697, 0.7633], ["O", 0.8548, 0.1802, 0.8775], ["O", 0.1277, 0.6242, 0.4345], ["O", 0.5506, 0.5309, 0.6928], ["Ge", 0.4745, 0.0592, 0.8551], ["Ge", 0.3154, 0.431, 0.8227], ["Ge", 0.7001, 0.2934, 0.4984], ["Ge", 0.9638, 0.9297, 0.5184], ["O", 0.4846, 0.5597, 0.4731], ["O", 0.7238, 0.4459, 0.5092], ["N", 0.3177, 0.7661, 0.4673], ["N", 0.0837, 0.1678, 0.8939], ["O", 0.5478, 0.8592, 0.7832], ["N", 0.4242, 0.0223, 0.4629], ["N", 0.4771, 0.3514, 0.6178], ["O", 0.504, 0.0748, 0.8006], ["Ge", 0.8368, 0.5458, 0.4932], ["Ge", 0.9677, 0.2791, 0.9085], ["O", 0.2363, 0.2648, 0.5741], ["N", 0.5292, 0.8289, 0.9765], ["N", 0.2023, 0.1841, 0.7546], ["O", 0.208, 0.757, 0.8952], ["O", 0.5913, 0.3185, 0.7395], ["La", 0.8026, 0.7416, 0.598], ["Ge", 0.9048, 0.1953, 0.5602], ["O", 0.625, 0.1162, 0.4261], ["N", 0.3112, 0.0623, 0.8512], ["O", 0.5914, 0.5967, 0.983], ["N", 0.3824, 0.3853, 0.9887], ["O", 0.5362, 0.2114, 0.9598], ["Ge", 0.5478, 0.8748, 0.6388], ["Ge", 0.3013, 0.0117, 0.6501], ["Ge", 0.5001, 0.2831, 0.9131], ["O", 0.0061, 0.3488, 0.7858], ["O", 0.5949, 0.4284, 0.4213], ["Ge", 0.8396, 0.5382, 0.8989], ["O", 0.7676, 0.0339, 0.9457], ["O", 0.7063, 0.2389, 0.6647], ["O", 0.941, 0.4178, 0.8855], ["O", 0.7154, 0.5342, 0.8656], ["Ge", 0.0837, 0.4296, 0.6579], ["O", 0.3407, 0.2697, 0.9089], ["Ge", 0.2444, 0.1923, 0.8752], ["Ge", 0.3718, 0.6953, 0.5909], ["La", 0.579, 0.4936, 0.7707], ["O", 0.8317, 0.5996, 0.6744], ["Ge", 0.574, 0.8174, 0.9206], ["O", 0.889, 0.1592, 0.6121], ["Ge", 0.5556, 0.5448, 0.8756], ["O", 0.6373, 0.0154, 0.5248], ["N", 0.829, 0.853, 0.5352], ["N", 0.0827, 0.5349, 0.7006], ["Ge", 0.9826, 0.0717, 0.8626], ["N", 0.9381, 0.7214, 0.7428], ["O", 0.3378, 0.8024, 0.8204], ["O", 0.7317, 0.794, 0.9142], ["O", 0.1926, 0.9893, 0.6112]]}, "structure_after_r2scan": {"lattice_angstrom": [[10.99, 0.0, 0.0], [0.0, 10.99, 0.0], [0.0, 0.0, 32.769]], "sites_fractional": [["Si", 0.9839, 0.9512, 0.4206], ["Si", 0.2681, 0.2788, 0.4249], ["Si", 0.0173, 0.5382, 0.4229], ["Si", 0.2467, 0.7223, 0.4261], ["Si", 0.5051, 0.0332, 0.4188], ["Si", 0.7418, 0.2072, 0.4139], ["Si", 0.462, 0.497, 0.4305], ["Si", 0.754, 0.7976, 0.4346], ["Ge", 0.1155, 0.376, 0.3824], ["Si", 0.3688, 0.1412, 0.3769], ["Ge", 0.1445, 0.8674, 0.382], ["Si", 0.3747, 0.6187, 0.3793], ["Ge", 0.6461, 0.3595, 0.3749], ["Si", 0.8896, 0.1046, 0.379], ["Ge", 0.6097, 0.868, 0.3806], ["Si", 0.8852, 0.6233, 0.3739], ["Si", 0.9984, 0.2464, 0.3376], ["Ge", 0.2525, 0.0033, 0.3363], ["Si", 0.0078, 0.7551, 0.3359], ["Ge", 0.2474, 0.4976, 0.3366], ["Si", 0.4985, 0.252, 0.3347], ["Ge", 0.7469, 0.9922, 0.3368], ["Si", 0.4945, 0.7428, 0.3362], ["Ge", 0.7552, 0.5037, 0.3342], ["Si", 0.1236, 0.1264, 0.2935], ["Si", 0.3764, 0.3736, 0.2935], ["Si", 0.1236, 0.6264, 0.2935], ["Si", 0.3764, 0.8736, 0.2935], ["Si", 0.6236, 0.1264, 0.2935], ["Si", 0.8764, 0.3736, 0.2935], ["Si", 0.6236, 0.6264, 0.2935], ["Si", 0.8764, 0.8736, 0.2935], ["Si", 0.9986, 0.0014, 0.2525], ["Si", 0.2514, 0.2486, 0.2525], ["Si", 0.9986, 0.5014, 0.2525], ["Si", 0.2514, 0.7486, 0.2525], ["Si", 0.4986, 0.0014, 0.2525], ["Si", 0.7514, 0.2486, 0.2525], ["Si", 0.4986, 0.5014, 0.2525], ["Si", 0.7514, 0.7486, 0.2525], ["Ge", 0.1236, 0.3736, 0.2105], ["Si", 0.3764, 0.1264, 0.2105], ["Ge", 0.1236, 0.8736, 0.2105], ["Si", 0.3764, 0.6264, 0.2105], ["Ge", 0.6236, 0.3736, 0.2105], ["Si", 0.8764, 0.1264, 0.2105], ["Ge", 0.6236, 0.8736, 0.2105], ["Si", 0.8764, 0.6264, 0.2105], ["Si", 0.9986, 0.2486, 0.1677], ["Ge", 0.2514, 0.0014, 0.1677], ["Si", 0.9986, 0.7486, 0.1677], ["Ge", 0.2514, 0.5014, 0.1677], ["Si", 0.4986, 0.2486, 0.1677], ["Ge", 0.7514, 0.0014, 0.1677], ["Si", 0.4986, 0.7486, 0.1677], ["Ge", 0.7514, 0.5014, 0.1677], ["Si", 0.1236, 0.1264, 0.1258], ["Si", 0.3764, 0.3736, 0.1258], ["Si", 0.1236, 0.6264, 0.1258], ["Si", 0.3764, 0.8736, 0.1258], ["Si", 0.6236, 0.1264, 0.1258], ["Si", 0.8764, 0.3736, 0.1258], ["Si", 0.6236, 0.6264, 0.1258], ["Si", 0.8764, 0.8736, 0.1258], ["Si", 0.9994, 0.0015, 0.0871], ["Si", 0.2464, 0.254, 0.0824], ["Si", 0.9964, 0.5031, 0.0825], ["Si", 0.2502, 0.7494, 0.0868], ["Si", 0.4936, 0.0023, 0.0817], ["Si", 0.7534, 0.2485, 0.0849], ["Si", 0.5111, 0.4914, 0.0876], ["Si", 0.7405, 0.7548, 0.0813], ["Ge", 0.1249, 0.3862, 0.0367], ["Si", 0.3659, 0.1223, 0.0408], ["Ge", 0.1194, 0.872, 0.0468], ["Si", 0.3904, 0.6273, 0.0534], ["Ge", 0.6272, 0.3659, 0.0412], ["Si", 0.89, 0.1354, 0.0453], ["Ge", 0.613, 0.8874, 0.0311], ["Si", 0.8703, 0.633, 0.0418], ["Si", 0.0272, 0.2254, 0.9985], ["Ge", 0.2167, 0.0104, 0.9997], ["Si", 0.9867, 0.7681, 0.0023], ["Ge", 0.2986, 0.5003, 0.002], ["Si", 0.4728, 0.2673, 0.003], ["Ge", 0.7877, 0.995, 0.0023], ["Si", 0.4676, 0.6898, 0.9915], ["Ge", 0.7206, 0.5289, 0.9998], ["O", 0.0318, 0.5114, 0.614], ["O", 0.7946, 0.5101, 0.9515], ["N", 0.9075, 0.9323, 0.88], ["Ge", 0.6851, 0.2183, 0.8504], ["Ge", 0.4938, 0.5113, 0.6391], ["O", 0.3618, 0.5995, 0.6308], ["O", 0.9647, 0.3479, 0.5492], ["O", 0.7831, 0.2627, 0.459], ["O", 0.4541, 0.8165, 0.5973], ["Ge", 0.3025, 0.283, 0.7353], ["O", 0.9675, 0.8385, 0.6185], ["O", 0.1962, 0.7405, 0.5975], ["O", 0.7978, 0.4099, 0.6105], ["N", 0.3336, 0.643, 0.9666], ["O", 0.7141, 0.0871, 0.8212], ["O", 0.5593, 0.7823, 0.518], ["O", 0.3645, 0.1566, 0.6387], ["Ge", 0.6625, 0.2151, 0.7205], ["Ge", 0.053, 0.7958, 0.768], ["O", 0.1852, 0.7263, 0.7488], ["Ge", 0.485, 0.8061, 0.8417], ["Ge", 0.8307, 0.3487, 0.776], ["O", 0.0863, 0.9183, 0.5449], ["O", 0.5352, 0.6591, 0.8255], ["O", 0.9598, 0.1113, 0.5309], ["O", 0.6236, 0.9833, 0.6175], ["Ge", 0.427, 0.7054, 0.496], ["O", 0.9116, 0.679, 0.8918], ["La", 0.5639, 0.1726, 0.5929], ["Ge", 0.1969, 0.7237, 0.8472], ["Ge", 0.2181, 0.6049, 0.714], ["Ge", 0.9138, 0.7855, 0.852], ["O", 0.6614, 0.6857, 0.7413], ["La", 0.3024, 0.991, 0.783], ["N", 0.117, 0.1213, 0.9795], ["Ge", 0.2202, 0.7512, 0.9504], ["Ge", 0.6701, 0.8953, 0.5123], ["O", 0.2143, 0.5749, 0.8308], ["O", 0.718, 0.3424, 0.8152], ["O", 0.2157, 0.2183, 0.4656], ["O", 0.533, 0.2659, 0.4982], ["O", 0.6349, 0.8034, 0.6686], ["O", 0.3606, 0.3894, 0.437], ["Ge", 0.8296, 0.2857, 0.6436], ["La", 0.1977, 0.144, 0.5287], ["Ge", 0.4903, 0.1055, 0.5019], ["O", 0.0058, 0.9758, 0.4698], ["Ge", 0.105, 0.8678, 0.5959], ["O", 0.0777, 0.7011, 0.97], ["O", 0.2534, 0.9059, 0.9576], ["O", 0.9551, 0.3228, 0.6728], ["O", 0.5179, 0.4628, 0.9154], ["Ge", 0.0678, 0.0823, 0.7232], ["O", 0.4441, 0.4557, 0.8391], ["O", 0.2265, 0.0391, 0.7043], ["Ge", 0.9177, 0.4704, 0.5797], ["Ge", 0.0867, 0.2523, 0.8022], ["O", 0.9357, 0.2935, 0.9641], ["O", 0.7685, 0.6934, 0.4715], ["O", 0.7868, 0.757, 0.8203], ["Ge", 0.3074, 0.3075, 0.6215], ["O", 0.8078, 0.4882, 0.7496], ["O", 0.9957, 0.1208, 0.8153], ["O", 0.8747, 0.5942, 0.5484], ["O", 0.3188, 0.4217, 0.7701], ["O", 0.5874, 0.0817, 0.7334], ["N", 0.5423, 0.2206, 0.8779], ["O", 0.4045, 0.9247, 0.6714], ["N", 0.894, 0.8737, 0.9792], ["Ge", 0.6182, 0.0137, 0.7835], ["Ge", 0.9065, 0.5887, 0.7201], ["O", 0.4889, 0.7117, 0.8952], ["O", 0.7477, 0.9348, 0.7612], ["O", 0.2088, 0.3665, 0.6615], ["O", 0.7288, 0.2497, 0.5436], ["O", 0.8094, 0.226, 0.7427], ["Ge", 0.6517, 0.649, 0.6843], ["O", 0.4014, 0.1228, 0.5471], ["O", 0.6248, 0.6008, 0.628], ["O", 0.7132, 0.9174, 0.4622], ["Ge", 0.8291, 0.9051, 0.9293], ["N", 0.0562, 0.7771, 0.8233], ["O", 0.9476, 0.5031, 0.4666], ["N", 0.1881, 0.3195, 0.8396], ["N", 0.5177, 0.9333, 0.8781], ["O", 0.8901, 0.8354, 0.4195], ["O", 0.0907, 0.9496, 0.7614], ["O", 0.3746, 0.6364, 0.5426], ["Ge", 0.7683, 0.7814, 0.7673], ["O", 0.8274, 0.1983, 0.881], ["O", 0.1261, 0.6314, 0.4343], ["O", 0.5262, 0.5485, 0.694], ["Ge", 0.4557, 0.0845, 0.8614], ["Ge", 0.2904, 0.4383, 0.8242], ["Ge", 0.6811, 0.3168, 0.4954], ["Ge", 0.9457, 0.9503, 0.5191], ["O", 0.4869, 0.5743, 0.4717], ["O", 0.7085, 0.4684, 0.5062], ["N", 0.31, 0.7747, 0.4684], ["N", 0.0558, 0.1793, 0.8947], ["O", 0.5246, 0.8786, 0.792], ["N", 0.4306, 0.0187, 0.4629], ["N", 0.4627, 0.3636, 0.6202], ["O", 0.4825, 0.097, 0.8058], ["Ge", 0.828, 0.5657, 0.4946], ["Ge", 0.9456, 0.2922, 0.9117], ["O", 0.214, 0.279, 0.5809], ["N", 0.5157, 0.8381, 0.9805], ["N", 0.1696, 0.1967, 0.7585], ["O", 0.1829, 0.7429, 0.8982], ["O", 0.5796, 0.3359, 0.7372], ["La", 0.7831, 0.7797, 0.6041], ["Ge", 0.8775, 0.2165, 0.5575], ["O", 0.6229, 0.1249, 0.424], ["N", 0.2913, 0.0761, 0.8551], ["O", 0.5888, 0.6088, 0.9826], ["N", 0.3935, 0.3818, 0.9817], ["O", 0.5315, 0.2123, 0.9602], ["Ge", 0.5234, 0.8822, 0.6399], ["Ge", 0.2887, 0.0267, 0.6564], ["Ge", 0.4647, 0.3142, 0.9234], ["O", 0.9791, 0.3662, 0.7916], ["O", 0.593, 0.4339, 0.4215], ["Ge", 0.8228, 0.5484, 0.9016], ["O", 0.7531, 0.0355, 0.949], ["O", 0.6958, 0.2326, 0.6666], ["O", 0.9263, 0.4304, 0.8872], ["O", 0.699, 0.5431, 0.8682], ["Ge", 0.0651, 0.4358, 0.6605], ["O", 0.3088, 0.2835, 0.9131], ["Ge", 0.2173, 0.2022, 0.8794], ["Ge", 0.3476, 0.6994, 0.5895], ["La", 0.5497, 0.5052, 0.7705], ["O", 0.8098, 0.614, 0.6772], ["Ge", 0.558, 0.8439, 0.9253], ["O", 0.8611, 0.1678, 0.6084], ["Ge", 0.5386, 0.5616, 0.8738], ["O", 0.6185, 0.0401, 0.5286], ["N", 0.8147, 0.8773, 0.5404], ["N", 0.0576, 0.5414, 0.7031], ["Ge", 0.9503, 0.0851, 0.8652], ["N", 0.9155, 0.736, 0.745], ["O", 0.3225, 0.8085, 0.8274], ["O", 0.7114, 0.8016, 0.9168], ["O", 0.1877, 0.9918, 0.6167]]}, "definitions": "The barrier for holes is the channel's valence edge less the insulator's, and that for electrons is the insulator's conduction edge less the channel's. By our own rule, the glass's valence edge passes over one filled level for every 20 anions, which in oxides usually puts it 0.2 to 0.7 eV under the highest, and with nitrogen can put it further. Its conduction edge passes over up to as many empty levels that are spread over fewer than ten atoms.", "notes_on_the_results": {"why_null": "Most of this design's stacks have no gap, so charge can cross their interfaces and pin the line-up. The mean barriers are left null, as are those of each stack with no gap."}, "run_times": ["r²SCAN and HSE06 on the channel's crystal in our DFT code (8 atoms): 120 s on 16 vCPUs (Intel Xeon).", "melt, quench and vibrations of the glass with PET-MAD, 6 runs (111 atoms): 2,369 to 2,764 s each on 4 vCPUs (AMD EPYC).", "r²SCAN relaxation of the glass in our DFT code, 6 runs (111 atoms): 261 to 869 s each on 16 vCPUs (AMD EPYC, Intel Xeon).", "levels of the glass in our DFT code, once with HSE06 and twice with dielectric-dependent PBE0, 6 runs (111 atoms): 520 to 758 s each on 16 vCPUs (AMD EPYC, Intel Xeon).", "melt and quench of the insulator on the channel with PET-MAD, 10 runs (233 atoms): 593 to 1,568 s each on 16 vCPUs (AMD EPYC, Intel Xeon).", "r²SCAN relaxation of the stack in our DFT code, 10 runs (233 atoms): 239 to 787 s each on 16 vCPUs (AMD EPYC, Intel Xeon)."]}